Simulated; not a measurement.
{"formula": "KVOF4", "space_group": "P2_1/c", "property": "band gap", "method": {"name": "HSE06, without phonons or spin–orbit coupling, but for the values that name the coupling", "program": "dft"}, "notes": ["Coordinates of k are in the reciprocal axes of the conventional cell."], "structure": {"cell": {"a": 5.516, "b": 13.474, "c": 5.453, "beta": 95.6}, "sites": [["K", "4e", 0.2284, 0.1196, 0.0134], ["V", "4e", 0.2924, 0.6452, 0.977], ["O", "4e", 0.2122, 0.5837, 0.2001], ["F", "4e", 0.0261, 0.7181, 0.8822], ["F", "4e", 0.2108, 0.5639, 0.7185], ["F", "4e", 0.396, 0.1078, 0.5322], ["F", "4e", 0.4226, 0.7434, 0.6424]], "relaxed_in": "r²SCAN", "starting_structure": "a calculated one from the Materials Project"}, "values": {"band_gap_eV": 5.44, "gap_type": "direct", "valence_top_at": "zone-boundary point k = (0.5, 0, 0)", "conduction_bottom_at": "zone-boundary point k = (0.5, 0, 0)", "least_direct_gap_eV": 5.44, "band_gap_with_spin_orbit_eV": 5.44}, "ground_state": {"method": "r²SCAN", "program": "dft", "energy_above_hull_meV_per_atom": 0, "band_gap_eV": 3.83, "magnetic_order": "none"}, "notes_on_the_results": {"notes": ["Spin–orbit coupling doesn't change the gap in r²SCAN on this structure, and so is taken not to change HSE06's."], "on_the_method": {"known_error": "In our tests on 35 oxides of early transition metals to which it gave over 4 eV, HSE06's gap was always wider than the measured one, mostly an edge of absorption, by 1.0 eV on average."}}, "run_times": {"this_property": ["HSE06 single point with band energies (28 atoms, 16 k-points, bands at 4 k-points): 42 s on 16 vCPUs (AMD EPYC).", "r²SCAN+SOC single point with band energies (28 atoms, 24 k-points, with a search for the band edges over many further k-points): 28 s on 16 vCPUs (AMD EPYC).", "Together these used 19 vCPU-minutes.", "Of these, the runs added for a study of the band edges with spin–orbit coupling (methods run: r²SCAN+SOC) used 7.5 vCPU-minutes.", "A calculation may also rest on runs that weren't added for it."]}}